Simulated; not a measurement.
{"material": "amorphous Ca₂Ta₂O₇ on 4H-SiC", "family": "amorphous insulators on GaN and silicon carbide", "design": {"channel": "4H-SiC", "host": "Ta", "guest": "Ca", "share": 0.5, "nitrogen": 0}, "what": "one cell of amorphous Ca₂Ta₂O₇", "formula": "Ca18Ta18O63", "method": "Quenched from the melt with the learned potential PET-MAD, which also gave the vibrations, and relaxed with its cell in r²SCAN (our DFT code). The gap with vibrations is from one snapshot, so its difference from the gap at rest is noisy. A gap is at Γ. It passes over one filled level for every 20 anions, and up to as many empty ones that are spread over fewer than ten atoms. The optical permittivity is from r²SCAN in VASP.", "check_against_measurements": {"summary": "Barriers for holes were compared with 18 photoemission values from three groups, mostly of simple oxides on GaN. A change of insulator within one group's values was 0.63 eV off, against 1.03 eV for predicting no change, but among the metal oxides alone it was hardly better than predicting no change. Barriers for electrons failed the same check (1.6 eV off, no better than no change), and oxynitrides, the interface's own dipole and the other properties are unchecked.", "properties": {"barrier for holes": {"bar": "missed, with an error in a change of 0.63 eV, where 0.5 was allowed and predicting no change gives 1.03", "least_change_taken_as_resolved": "0.65 eV"}}, "failed": {"barrier for electrons": "an error in a change of 1.63 eV, against a bar of 0.50 and 1.60 for predicting no change"}}, "known_limit": "Against 12 measured cases on GaN and SiC, ten of this method's conduction edges were within about 0.8 eV, as often high as low. MgO's was about 3 eV too low, and that of an oxide of Al and Ti 1.5 eV too high. So a change in the barrier for electrons between insulators was no better than predicting none.", "caveats": ["By our own rule, a cell is partly crystallised if its cations' strongest Bragg peak is over half a perfect crystal's. Glassy ones have 0.15 to 0.4 of it, and some lie between.", "The hybrid's gaps of these glasses can miss those of real films by about 2 eV either way. Silica's is 9.9 eV against a measured 8.9 (Afanas'ev and Stesmans, 2000), and MgO's barriers on GaN are 2.3 eV for holes and 0.1 for electrons, against a measured 1.2 and 2.8 (Supardan and colleagues, 2019)."], "quench_ps": 14.4, "partly_crystallised": false, "density_g_cm3": 5.371, "optical_permittivity_zz": 3.324, "gap_ev": {"r2scan": 4.295, "hse06": 5.357, "dielectric_dependent_pbe0": 6.591, "dielectric_dependent_pbe0_with_vibrations": 6.265}, "cations": {"Ca": {"anions_around": 6.0, "median_bond_angstrom": 2.376}, "Ta": {"anions_around": 5.389, "median_bond_angstrom": 1.952}}, "largest_force_left_ev_angstrom": 0.05, "structure_from_learned_potential": {"lattice_angstrom": [[11.553, 0.0, 0.0], [0.0, 11.553, 0.0], [0.0, 0.0, 11.553]], "sites_fractional": [["Ca", 0.1235, 0.2452, 0.1837], ["O", 0.7976, 0.4825, 0.6005], ["O", 0.5275, 0.3675, 0.205], ["Ta", 0.8065, 0.9198, 0.4019], ["Ca", 0.7096, 0.559, 0.7895], ["Ta", 0.3581, 0.9849, 0.6852], ["Ta", 0.9659, 0.6004, 0.9853], ["Ca", 0.1526, 0.9741, 0.4373], ["O", 0.1309, 0.6199, 0.2384], ["O", 0.3752, 0.5454, 0.9303], ["O", 0.7661, 0.336, 0.0996], ["Ta", 0.7985, 0.1873, 0.2088], ["O", 0.0924, 0.9102, 0.238], ["O", 0.4882, 0.2687, 0.9657], ["O", 0.7759, 0.7183, 0.6592], ["Ta", 0.5345, 0.8763, 0.8584], ["Ta", 0.6348, 0.8014, 0.5988], ["O", 0.2668, 0.6036, 0.672], ["Ca", 0.9829, 0.7417, 0.2696], ["Ta", 0.084, 0.2391, 0.5326], ["O", 0.11, 0.9044, 0.9711], ["O", 0.1899, 0.3471, 0.9981], ["O", 0.2534, 0.8938, 0.6028], ["O", 0.9497, 0.9813, 0.4344], ["Ta", 0.1532, 0.5094, 0.6052], ["Ca", 0.4041, 0.4714, 0.319], ["O", 0.5328, 0.4523, 0.7429], ["O", 0.116, 0.474, 0.7836], ["Ta", 0.8144, 0.8271, 0.8273], ["Ca", 0.09, 0.0249, 0.8179], ["Ca", 0.9038, 0.0459, 0.6214], ["O", 0.4888, 0.6616, 0.3632], ["O", 0.0144, 0.6007, 0.6095], ["O", 0.7857, 0.157, 0.7304], ["Ca", 0.6132, 0.0882, 0.6475], ["Ca", 0.6794, 0.9372, 0.1243], ["O", 0.9595, 0.4457, 0.9772], ["Ca", 0.2287, 0.5209, 0.0891], ["O", 0.3353, 0.3205, 0.8093], ["O", 0.6488, 0.1555, 0.1211], ["Ca", 0.5396, 0.6343, 0.0432], ["O", 0.5523, 0.6675, 0.6093], ["O", 0.9055, 0.6346, 0.1269], ["O", 0.1204, 0.6425, 0.9777], ["O", 0.7696, 0.0359, 0.2818], ["Ta", 0.1679, 0.3337, 0.8413], ["Ta", 0.6485, 0.6957, 0.3071], ["O", 0.6787, 0.8975, 0.7492], ["O", 0.0697, 0.406, 0.4807], ["O", 0.6164, 0.7294, 0.8841], ["O", 0.0524, 0.2208, 0.8375], ["O", 0.3059, 0.8196, 0.3665], ["Ta", 0.1073, 0.4873, 0.3278], ["O", 0.0095, 0.3994, 0.2346], ["O", 0.7905, 0.8966, 0.965], ["Ta", 0.6021, 0.3162, 0.0814], ["Ca", 0.3553, 0.7135, 0.5324], ["O", 0.6638, 0.592, 0.1873], ["O", 0.3781, 0.6163, 0.1697], ["O", 0.5938, 0.4572, 0.9753], ["O", 0.7391, 0.9784, 0.54], ["O", 0.5009, 0.0335, 0.7982], ["O", 0.7243, 0.5969, 0.4172], ["O", 0.921, 0.2485, 0.5671], ["O", 0.9336, 0.9095, 0.7637], ["O", 0.8668, 0.6707, 0.8696], ["Ta", 0.7885, 0.3055, 0.6619], ["O", 0.498, 0.8898, 0.6226], ["Ca", 0.2538, 0.6859, 0.8434], ["Ca", 0.5977, 0.4841, 0.5388], ["O", 0.6415, 0.2865, 0.6008], ["Ca", 0.8873, 0.2741, 0.9438], ["O", 0.8813, 0.7737, 0.4631], ["Ca", 0.8295, 0.4736, 0.2399], ["O", 0.1313, 0.1796, 0.3926], ["O", 0.5451, 0.8052, 0.2031], ["O", 0.4334, 0.4224, 0.4909], ["Ta", 0.8724, 0.6168, 0.5232], ["O", 0.7872, 0.3771, 0.8063], ["O", 0.9356, 0.1734, 0.1269], ["Ta", 0.1818, 0.9362, 0.1075], ["O", 0.2326, 0.404, 0.2596], ["O", 0.5228, 0.9368, 0.0034], ["O", 0.6457, 0.8219, 0.4368], ["O", 0.9475, 0.5709, 0.3848], ["O", 0.8008, 0.2883, 0.3257], ["O", 0.2344, 0.088, 0.0973], ["O", 0.2148, 0.5656, 0.4607], ["Ca", 0.3921, 0.098, 0.9566], ["O", 0.3837, 0.8333, 0.8192], ["O", 0.0959, 0.0966, 0.6129], ["Ca", 0.3969, 0.297, 0.6154], ["O", 0.7756, 0.8073, 0.2644], ["O", 0.4052, 0.1051, 0.5903], ["Ta", 0.3908, 0.7594, 0.2455], ["O", 0.1931, 0.3291, 0.6335], ["O", 0.3158, 0.8416, 0.1188], ["Ta", 0.4575, 0.4175, 0.8758], ["O", 0.274, 0.0586, 0.8046]]}, "structure_after_r2scan": {"lattice_angstrom": [[11.61, -0.033, 0.24], [-0.033, 11.318, 0.178], [0.24, 0.178, 11.74]], "sites_fractional": [["Ca", 0.1208, 0.2507, 0.1855], ["O", 0.8007, 0.4836, 0.598], ["O", 0.5169, 0.3728, 0.1956], ["Ta", 0.8073, 0.928, 0.4012], ["Ca", 0.6976, 0.5538, 0.7802], ["Ta", 0.3615, 0.9778, 0.6951], ["Ta", 0.9714, 0.5844, 0.9695], ["Ca", 0.1512, 0.9686, 0.4399], ["O", 0.1283, 0.6295, 0.234], ["O", 0.3736, 0.5475, 0.9306], ["O", 0.7582, 0.3445, 0.0955], ["Ta", 0.7891, 0.1952, 0.2058], ["O", 0.0857, 0.9124, 0.25], ["O", 0.4784, 0.2614, 0.9702], ["O", 0.7841, 0.7196, 0.6571], ["Ta", 0.5366, 0.8666, 0.8575], ["Ta", 0.6445, 0.8018, 0.6015], ["O", 0.2771, 0.6029, 0.649], ["Ca", 0.9716, 0.742, 0.2501], ["Ta", 0.0897, 0.2395, 0.5294], ["O", 0.0939, 0.9105, 0.9911], ["O", 0.1922, 0.3619, 0.0195], ["O", 0.2613, 0.8903, 0.6105], ["O", 0.9451, 0.9968, 0.4334], ["Ta", 0.1594, 0.5097, 0.5922], ["Ca", 0.3965, 0.473, 0.3264], ["O", 0.5191, 0.435, 0.7423], ["O", 0.1262, 0.4848, 0.7722], ["Ta", 0.8132, 0.8178, 0.8281], ["Ca", 0.0873, 0.0214, 0.8256], ["Ca", 0.9047, 0.0416, 0.6231], ["O", 0.4856, 0.6666, 0.366], ["O", 0.0203, 0.6074, 0.5945], ["O", 0.7922, 0.1544, 0.7422], ["Ca", 0.6159, 0.0891, 0.6543], ["Ca", 0.6808, 0.9411, 0.1219], ["O", 0.9879, 0.4227, 0.9513], ["Ca", 0.2365, 0.5417, 0.0938], ["O", 0.3104, 0.3261, 0.8216], ["O", 0.6468, 0.1542, 0.116], ["Ca", 0.5418, 0.6281, 0.043], ["O", 0.5671, 0.6601, 0.6129], ["O", 0.9103, 0.6132, 0.1101], ["O", 0.1189, 0.6429, 0.9654], ["O", 0.7617, 0.0411, 0.2815], ["Ta", 0.1457, 0.352, 0.8724], ["Ta", 0.6468, 0.702, 0.3106], ["O", 0.6837, 0.8971, 0.7505], ["O", 0.0619, 0.4095, 0.4776], ["O", 0.6239, 0.7188, 0.8762], ["O", 0.056, 0.2182, 0.8552], ["O", 0.3075, 0.8317, 0.3697], ["Ta", 0.1031, 0.4907, 0.3241], ["O", 0.0051, 0.4023, 0.2377], ["O", 0.7884, 0.883, 0.965], ["Ta", 0.5946, 0.3178, 0.076], ["Ca", 0.3733, 0.7277, 0.5292], ["O", 0.6614, 0.6052, 0.1875], ["O", 0.3863, 0.6274, 0.1737], ["O", 0.5874, 0.4539, 0.9649], ["O", 0.7395, 0.9775, 0.5432], ["O", 0.5026, 0.0284, 0.806], ["O", 0.726, 0.598, 0.4111], ["O", 0.9251, 0.2473, 0.5703], ["O", 0.936, 0.9035, 0.7663], ["O", 0.8686, 0.6573, 0.8648], ["Ta", 0.7962, 0.3048, 0.6663], ["O", 0.5043, 0.8855, 0.6319], ["Ca", 0.2547, 0.6693, 0.8216], ["Ca", 0.6052, 0.4746, 0.5317], ["O", 0.6535, 0.284, 0.6066], ["Ca", 0.8754, 0.2618, 0.9386], ["O", 0.8833, 0.7798, 0.4563], ["Ca", 0.8221, 0.4776, 0.2458], ["O", 0.1376, 0.1782, 0.393], ["O", 0.545, 0.8293, 0.2207], ["O", 0.4475, 0.4068, 0.4845], ["Ta", 0.8784, 0.6198, 0.5196], ["O", 0.7918, 0.3802, 0.8062], ["O", 0.9278, 0.1784, 0.1259], ["Ta", 0.1731, 0.9411, 0.117], ["O", 0.2293, 0.4089, 0.2568], ["O", 0.5255, 0.9137, 0.0041], ["O", 0.6489, 0.8238, 0.4408], ["O", 0.9457, 0.5772, 0.3775], ["O", 0.7849, 0.2936, 0.3225], ["O", 0.2277, 0.0947, 0.1007], ["O", 0.2225, 0.5592, 0.4453], ["Ca", 0.3884, 0.0833, 0.964], ["O", 0.3877, 0.8195, 0.8224], ["O", 0.0964, 0.0953, 0.6156], ["Ca", 0.3928, 0.3023, 0.6259], ["O", 0.7775, 0.813, 0.2639], ["O", 0.4119, 0.1074, 0.6073], ["Ta", 0.3928, 0.7729, 0.248], ["O", 0.1994, 0.3345, 0.6124], ["O", 0.3125, 0.8535, 0.1251], ["Ta", 0.4429, 0.4091, 0.8785], ["O", 0.2738, 0.0401, 0.8168]]}, "run_times": ["r²SCAN and HSE06 on the channel's crystal in our DFT code (8 atoms): 8 s on 16 vCPUs (Intel Xeon).", "melt, quench and vibrations of the glass with PET-MAD, 6 runs (99 atoms): 1,443 to 1,589 s each on 4 vCPUs (AMD EPYC).", "r²SCAN relaxation of the glass in our DFT code, 6 runs (99 atoms): 167 to 569 s each on 16 vCPUs (AMD EPYC, Intel Xeon).", "levels of the glass in our DFT code, once with HSE06 and twice with dielectric-dependent PBE0, 6 runs (99 atoms): 236 to 443 s each on 16 vCPUs (AMD EPYC, Intel Xeon).", "melt and quench of the insulator on the channel with PET-MAD, 10 runs (279 atoms): 1,014 to 1,461 s each on 16 vCPUs (AMD EPYC).", "r²SCAN relaxation of the stack in our DFT code, 10 runs (375 atoms): 269 to 430 s each on 16 vCPUs (AMD EPYC, Intel Xeon)."]}